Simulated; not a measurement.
{"series": "Ions by the loss of H from MHEt, in the gas", "what_changes": "the central atom, M", "about": "These values are gathered from the members' own records, and the series may have further members that aren't given here. A pair of members is compared in the methods that have both. The methods disagree on it if two put it in opposite orders, each by more than any stated margin, and it's otherwise too close to tell if one is within that margin. Signs are counted likewise. A percentage is null where the mean size is within the margin. Agreement between methods doesn't show that they're right.", "quantities": [{"quantity": "the threshold at 0 K of dissociative attachment, with the electron on what is lost, in eV", "methods_and_checks": ["A threshold is the least energy that an electron has to bring for the parts at rest, with no barrier or resonance calculated, and a negative one means that the step gives out energy. Single points in PySCF, in a triple-zeta basis with diffuse functions (quadruple zeta for CCSD(T)), on ωB97X-D3(BJ) structures, with a shared spin–orbit shift and, unless the value is vertical, zero-point energy. A member may never have been made. Each ion has the lowest form that any start reached. Other isomers weren't searched for, and may lie lower. Thresholds of attachment aren't checked against measurements."], "members": [{"member": "e⁻ + MgHEt → MgEt + H⁻", "ωB97M-V": 2.24, "PBE0-D3(BJ)": 2.13, "r²SCAN-D4": 2.11, "B2GP-PLYP-D3(BJ)": 2.3, "CCSD(T)": 2.23}, {"member": "e⁻ + ZnHEt → ZnEt + H⁻", "ωB97M-V": 2.58, "PBE0-D3(BJ)": 2.57, "r²SCAN-D4": 2.54, "B2GP-PLYP-D3(BJ)": 2.7, "CCSD(T)": 2.62}, {"member": "e⁻ + BHEt → BEt + H⁻", "ωB97M-V": 2.35, "PBE0-D3(BJ)": 2.79, "r²SCAN-D4": 2.85, "B2GP-PLYP-D3(BJ)": 2.75, "CCSD(T)": 2.38}, {"member": "e⁻ + AlHEt → AlEt + H⁻", "ωB97M-V": 1.12, "PBE0-D3(BJ)": 1.47, "r²SCAN-D4": 1.57, "B2GP-PLYP-D3(BJ)": 1.47, "CCSD(T)": 1.25}, {"member": "e⁻ + GaHEt → GaEt + H⁻", "ωB97M-V": 0.86, "PBE0-D3(BJ)": 1.08, "r²SCAN-D4": 1.14, "B2GP-PLYP-D3(BJ)": 1.09, "CCSD(T)": 0.89}, {"member": "e⁻ + InHEt → InEt + H⁻", "ωB97M-V": 0.71, "PBE0-D3(BJ)": 0.85, "r²SCAN-D4": 0.9, "B2GP-PLYP-D3(BJ)": 0.79, "CCSD(T)": 0.66}, {"member": "e⁻ + SiHEt → SiEt + H⁻", "ωB97M-V": 2.5, "PBE0-D3(BJ)": 2.5, "r²SCAN-D4": 2.44, "B2GP-PLYP-D3(BJ)": 2.57, "CCSD(T)": 2.47}, {"member": "e⁻ + GeHEt → GeEt + H⁻", "ωB97M-V": 2.14, "PBE0-D3(BJ)": 2.21, "r²SCAN-D4": 2.16, "B2GP-PLYP-D3(BJ)": 2.32, "CCSD(T)": 2.21}, {"member": "e⁻ + SnHEt → SnEt + H⁻", "ωB97M-V": 1.85, "PBE0-D3(BJ)": 1.93, "r²SCAN-D4": 1.87, "B2GP-PLYP-D3(BJ)": 2.01, "CCSD(T)": 1.89}, {"member": "e⁻ + PHEt → PEt + H⁻", "ωB97M-V": 2.5, "PBE0-D3(BJ)": 2.55, "r²SCAN-D4": 2.49, "B2GP-PLYP-D3(BJ)": 2.63, "CCSD(T)": 2.47}, {"member": "e⁻ + AsHEt → AsEt + H⁻", "ωB97M-V": 2.15, "PBE0-D3(BJ)": 2.26, "r²SCAN-D4": 2.22, "B2GP-PLYP-D3(BJ)": 2.32, "CCSD(T)": 2.16}, {"member": "e⁻ + SeHEt → SeEt + H⁻", "ωB97M-V": 2.4, "PBE0-D3(BJ)": 2.54, "r²SCAN-D4": 2.48, "B2GP-PLYP-D3(BJ)": 2.6, "CCSD(T)": 2.49}, {"member": "e⁻ + TeHEt → TeEt + H⁻", "ωB97M-V": 1.92, "PBE0-D3(BJ)": 2.06, "r²SCAN-D4": 1.99, "B2GP-PLYP-D3(BJ)": 2.11, "CCSD(T)": 1.99}], "agreement": {"margin": 0.05, "all methods": {"on_each_member's_sign": {"agree": 13, "disagree": 0}, "on_each_pair's_order": {"agree": 66, "disagree": 6, "too_close_to_tell": 6}}, "PBE0-D3(BJ) against ωB97M-V": {"on_each_member's_sign": {"agree": 13, "disagree": 0}, "on_each_pair's_order": {"agree": 66, "disagree": 5, "too_close_to_tell": 7}, "mean_difference": 0.125, "mean_absolute_difference_as_percent_of_the_mean_size": 7.3, "mean_absolute_difference_in_changes_between_members_as_percent_of_their_mean_size": 23.4}, "r²SCAN-D4 against ωB97M-V": {"on_each_member's_sign": {"agree": 13, "disagree": 0}, "on_each_pair's_order": {"agree": 67, "disagree": 4, "too_close_to_tell": 7}, "mean_difference": 0.111, "mean_absolute_difference_as_percent_of_the_mean_size": 7.6, "mean_absolute_difference_in_changes_between_members_as_percent_of_their_mean_size": 30.4}, "B2GP-PLYP-D3(BJ) against ωB97M-V": {"on_each_member's_sign": {"agree": 13, "disagree": 0}, "on_each_pair's_order": {"agree": 68, "disagree": 2, "too_close_to_tell": 8}, "mean_difference": 0.18, "mean_absolute_difference_as_percent_of_the_mean_size": 9.2, "mean_absolute_difference_in_changes_between_members_as_percent_of_their_mean_size": 16.0}, "CCSD(T) against ωB97M-V": {"on_each_member's_sign": {"agree": 13, "disagree": 0}, "on_each_pair's_order": {"agree": 72, "disagree": 0, "too_close_to_tell": 6}, "mean_difference": 0.03, "mean_absolute_difference_as_percent_of_the_mean_size": 2.5, "mean_absolute_difference_in_changes_between_members_as_percent_of_their_mean_size": 8.7}}}, {"quantity": "the threshold at 0 K of dissociative ionisation, in eV", "methods_and_checks": ["A threshold is the least energy that an electron has to bring for the parts at rest, with no barrier or resonance calculated, and a negative one means that the step gives out energy. Single points in PySCF, in a triple-zeta basis with diffuse functions (quadruple zeta for CCSD(T)), on ωB97X-D3(BJ) structures, with a shared spin–orbit shift and, unless the value is vertical, zero-point energy. A member may never have been made. Each ion has the lowest form that any start reached. Other isomers weren't searched for, and may lie lower. The check that follows covers only the members that are marked as within it. On 16 measured thresholds of dissociative ionisation (of halomethanes, three hydrides and three carbonyls), ωB97M-V is off by a mean of 0.25 eV (2.1%), which passes the limit of 3% that was set beforehand, as do its trends."], "members": [{"member": "e⁻ + MgHEt → MgEt⁺ + H + 2 e⁻", "ωB97M-V": 9.38, "PBE0-D3(BJ)": 9.23, "r²SCAN-D4": 9.32, "B2GP-PLYP-D3(BJ)": 9.21, "CCSD(T)": 9.34}, {"member": "e⁻ + ZnHEt → ZnEt⁺ + H + 2 e⁻", "ωB97M-V": 10.32, "PBE0-D3(BJ)": 10.14, "r²SCAN-D4": 10.31, "B2GP-PLYP-D3(BJ)": 10.14, "CCSD(T)": 10.3}, {"member": "e⁻ + BHEt → BEt⁺ (rearranged) + H + 2 e⁻", "note": "BEt⁺ has 1 new B–C contact at a bonding distance (1.81 Å). So this value isn't comparable with an intact ion's."}, {"member": "e⁻ + AlHEt → AlEt⁺ + H + 2 e⁻", "ωB97M-V": 9.31, "PBE0-D3(BJ)": 9.38, "r²SCAN-D4": 9.5, "B2GP-PLYP-D3(BJ)": 9.36, "CCSD(T)": 9.54}, {"member": "e⁻ + GaHEt → GaEt⁺ + H + 2 e⁻", "ωB97M-V": 8.99, "PBE0-D3(BJ)": 8.92, "r²SCAN-D4": 9.07, "B2GP-PLYP-D3(BJ)": 8.93, "CCSD(T)": 9.09}, {"member": "e⁻ + InHEt → InEt⁺ + H + 2 e⁻", "ωB97M-V": 8.43, "PBE0-D3(BJ)": 8.26, "r²SCAN-D4": 8.35, "B2GP-PLYP-D3(BJ)": 8.18, "CCSD(T)": 8.38}, {"member": "e⁻ + SiHEt → SiEt⁺ + H + 2 e⁻", "ωB97M-V": 9.83, "PBE0-D3(BJ)": 9.9, "r²SCAN-D4": 9.98, "B2GP-PLYP-D3(BJ)": 9.85, "CCSD(T)": 10.01}, {"member": "e⁻ + GeHEt → GeEt⁺ + H + 2 e⁻", "ωB97M-V": 9.64, "PBE0-D3(BJ)": 9.62, "r²SCAN-D4": 9.73, "B2GP-PLYP-D3(BJ)": 9.65, "CCSD(T)": 9.8}, {"member": "e⁻ + SnHEt → SnEt⁺ + H + 2 e⁻", "ωB97M-V": 9.27, "PBE0-D3(BJ)": 9.21, "r²SCAN-D4": 9.33, "B2GP-PLYP-D3(BJ)": 9.16, "CCSD(T)": 9.32}, {"member": "e⁻ + PHEt → PEt⁺ + H + 2 e⁻", "ωB97M-V": 11.23, "PBE0-D3(BJ)": 11.18, "r²SCAN-D4": 11.25, "B2GP-PLYP-D3(BJ)": 11.27, "CCSD(T)": 11.38}, {"member": "e⁻ + AsHEt → AsEt⁺ + H + 2 e⁻", "ωB97M-V": 11.24, "PBE0-D3(BJ)": 11.28, "r²SCAN-D4": 11.42, "B2GP-PLYP-D3(BJ)": 11.24, "CCSD(T)": 11.37}]}, {"quantity": "the threshold at 0 K of dissociative attachment, with the electron on what remains, in eV", "methods_and_checks": ["A threshold is the least energy that an electron has to bring for the parts at rest, with no barrier or resonance calculated, and a negative one means that the step gives out energy. Single points in PySCF, in a triple-zeta basis with diffuse functions (quadruple zeta for CCSD(T)), on ωB97X-D3(BJ) structures, with a shared spin–orbit shift and, unless the value is vertical, zero-point energy. A member may never have been made. Each ion has the lowest form that any start reached. Other isomers weren't searched for, and may lie lower. Thresholds of attachment aren't checked against measurements."], "members": [{"member": "e⁻ + MgHEt → MgEt⁻ + H", "ωB97M-V": 2.14, "PBE0-D3(BJ)": 1.92, "r²SCAN-D4": 2.04, "B2GP-PLYP-D3(BJ)": 2.04, "CCSD(T)": 2.01}, {"member": "e⁻ + ZnHEt → ZnEt⁻ + H", "ωB97M-V": 2.56, "PBE0-D3(BJ)": 2.45, "r²SCAN-D4": 2.54, "B2GP-PLYP-D3(BJ)": 2.48, "CCSD(T)": 2.52}, {"member": "e⁻ + InHEt → InEt⁻ + H", "ωB97M-V": 1.31, "PBE0-D3(BJ)": 1.15, "r²SCAN-D4": 1.21, "B2GP-PLYP-D3(BJ)": 1.14, "CCSD(T)": 1.17}, {"member": "e⁻ + SiHEt → SiEt⁻ + H", "ωB97M-V": 2.5, "PBE0-D3(BJ)": 2.13, "r²SCAN-D4": 2.05, "B2GP-PLYP-D3(BJ)": 2.27, "CCSD(T)": 2.29}, {"member": "e⁻ + GeHEt → GeEt⁻ + H", "ωB97M-V": 2.14, "PBE0-D3(BJ)": 1.89, "r²SCAN-D4": 1.81, "B2GP-PLYP-D3(BJ)": 2.03, "CCSD(T)": 2.04}, {"member": "e⁻ + SnHEt → SnEt⁻ + H", "ωB97M-V": 1.74, "PBE0-D3(BJ)": 1.52, "r²SCAN-D4": 1.44, "B2GP-PLYP-D3(BJ)": 1.63, "CCSD(T)": 1.63}, {"member": "e⁻ + PHEt → PEt⁻ + H", "ωB97M-V": 2.49, "PBE0-D3(BJ)": 2.45, "r²SCAN-D4": 2.46, "B2GP-PLYP-D3(BJ)": 2.47, "CCSD(T)": 2.44}, {"member": "e⁻ + AsHEt → AsEt⁻ + H", "ωB97M-V": 2.11, "PBE0-D3(BJ)": 2.09, "r²SCAN-D4": 2.11, "B2GP-PLYP-D3(BJ)": 2.09, "CCSD(T)": 2.07}], "agreement": {"margin": 0.05, "all methods": {"on_each_member's_sign": {"agree": 8, "disagree": 0}, "on_each_pair's_order": {"agree": 21, "disagree": 1, "too_close_to_tell": 6}}, "PBE0-D3(BJ) against ωB97M-V": {"on_each_member's_sign": {"agree": 8, "disagree": 0}, "on_each_pair's_order": {"agree": 22, "disagree": 0, "too_close_to_tell": 6}, "mean_difference": -0.174, "mean_absolute_difference_as_percent_of_the_mean_size": 8.2, "mean_absolute_difference_in_changes_between_members_as_percent_of_their_mean_size": 28.4}, "r²SCAN-D4 against ωB97M-V": {"on_each_member's_sign": {"agree": 8, "disagree": 0}, "on_each_pair's_order": {"agree": 22, "disagree": 1, "too_close_to_tell": 5}, "mean_difference": -0.166, "mean_absolute_difference_as_percent_of_the_mean_size": 7.8, "mean_absolute_difference_in_changes_between_members_as_percent_of_their_mean_size": 40.2}, "B2GP-PLYP-D3(BJ) against ωB97M-V": {"on_each_member's_sign": {"agree": 8, "disagree": 0}, "on_each_pair's_order": {"agree": 23, "disagree": 0, "too_close_to_tell": 5}, "mean_difference": -0.105, "mean_absolute_difference_as_percent_of_the_mean_size": 4.9, "mean_absolute_difference_in_changes_between_members_as_percent_of_their_mean_size": 16.9}, "CCSD(T) against ωB97M-V": {"on_each_member's_sign": {"agree": 8, "disagree": 0}, "on_each_pair's_order": {"agree": 24, "disagree": 0, "too_close_to_tell": 4}, "mean_difference": -0.103, "mean_absolute_difference_as_percent_of_the_mean_size": 4.8, "mean_absolute_difference_in_changes_between_members_as_percent_of_their_mean_size": 14.2}}}]}